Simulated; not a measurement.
{"formula": "C5H6Cl2GaN", "space_group": "P-1", "property": "orbital make-up of the electronic states", "method": {"name": "r²SCAN+rVV10, with Löwdin's projections of the states", "program": "our DFT code", "known_error": "In our tests on 61 crystals, our DFT code and VASP agreed within 0.05 eV on a centre and 1 point on a share nine times in ten, but another choice of orbitals often changes a share by 10 to 60% of itself, and typically moves a centre by 0.1 eV, or by 0.3 for an early metal's d and 0.7 for a metal's p."}, "notes": ["Our DFT code projects the states on free atoms' orbitals, made orthogonal by Löwdin's method, and our own script averages over energy, so counts and shares are approximate.", "A shell's centre is the mean energy of the middle 80% of its filled states, over all its element's atoms, and its marks are the means around their 10% and 90% points. Its count includes its share of the bonds, so a formally empty shell has one too.", "What a shell has below the lowest energy that is counted, as in the 2s bands of N, O and F, is left out, so its count can be short.", "Energies are from the valence-band top, and states are counted down to −12 eV, or −17 for Ga 4s. A shell may have gaps between its marks, so its centre is a mean and needn't be a level. Weight in a distant band can pull a mark far out, and the centre too.", "The shares of the highest filled and the lowest empty state are means over any states that are degenerate with them. Those within 0.3 eV can differ, since a flatter band nearby can outweigh that state.", "The rest of the states lies in shells that aren't named, such as most elements' outer s, or in no orbital, as between the atoms.", "The remaining notes are on the crystal's structure and ground state.", "In a crystal of molecules, the gap in r²SCAN+rVV10 was typically 35 to 45% narrower than by G₀W₀ in our tests."], "structure": {"cell": {"a": 7.838, "b": 8.338, "c": 13.218, "alpha": 87.52, "beta": 74.85, "gamma": 65.47}, "sites": [["N", "2i", 0.1294, 0.081, 0.1313], ["N", "2i", 0.2349, 0.5396, 0.6608], ["H", "2i", -0.0047, 0.6804, 0.6042], ["H", "2i", 0.0369, 0.9361, 0.246], ["H", "2i", 0.1311, 0.6258, 1.0127], ["H", "2i", 0.1393, 0.8742, 0.5042], ["H", "2i", 0.2021, 0.2354, 0.0164], ["H", "2i", 0.2096, 0.2765, 0.8134], ["H", "2i", 0.3022, 0.9348, 0.7714], ["H", "2i", 0.3881, 0.7091, 0.9031], ["H", "2i", 0.3543, 0.4031, 0.3827], ["H", "2i", 0.4705, 0.8339, 0.5113], ["H", "2i", 0.4836, 0.4116, 0.7117], ["H", "2i", 0.475, 0.9436, 0.9123], ["Ga", "2i", 0.1138, 0.3803, 0.7296], ["Ga", "2i", 0.3971, 0.9684, 0.1496], ["C", "2i", 0.0074, 0.9669, 0.8102], ["C", "2i", 0.0857, 0.2011, 0.0601], ["C", "2i", 0.099, 0.722, 0.9547], ["C", "2i", 0.1389, 0.6668, 0.6043], ["C", "2i", 0.195, 0.8945, 0.8206], ["C", "2i", 0.2195, 0.7746, 0.5498], ["C", "2i", 0.2419, 0.7695, 0.8936], ["C", "2i", 0.4041, 0.7509, 0.5534], ["C", "2i", 0.4136, 0.5155, 0.6646], ["C", "2i", 0.5024, 0.6193, 0.6116], ["Cl", "2i", 0.1343, 0.226, 0.5923], ["Cl", "2i", 0.195, 0.4388, 0.2108], ["Cl", "2i", 0.35, 0.9801, 0.3212], ["Cl", "2i", 0.4817, 0.6928, 0.0962]], "relaxed_in": "r²SCAN+rVV10", "starting_structure": "a measured one from the Crystallography Open Database"}, "values": {"filled_shells": {"N 2p": {"electrons_per_atom": 3.5, "centre_eV": -4.45, "lower_mark_eV": -9.4, "upper_mark_eV": -1.1}, "H 1s": {"electrons_per_atom": 0.8, "centre_eV": -4.31, "lower_mark_eV": -8.8, "upper_mark_eV": -1.0}, "Ga 4s": {"electrons_per_atom": 0.9, "centre_eV": -5.86, "lower_mark_eV": -13.4, "upper_mark_eV": -3.0}, "Ga 4p": {"electrons_per_atom": 1.2, "centre_eV": -2.06, "lower_mark_eV": -4.6, "upper_mark_eV": -1.0}, "C 2p": {"electrons_per_atom": 2.8, "centre_eV": -4.18, "lower_mark_eV": -9.1, "upper_mark_eV": -0.6}, "Cl 3p": {"electrons_per_atom": 5.5, "centre_eV": -0.98, "lower_mark_eV": -2.8, "upper_mark_eV": -0.2}}, "shares_within_0.3_eV_of_the_valence_band_top_percent": {"Cl 3p": 63, "C 2p": 25, "H 1s": 7, "N 2p": 2, "Ga 4p": 1, "Ga 4s": 1, "the rest": 1}, "shares_within_0.3_eV_of_the_conduction_band_bottom_percent": {"C 2p": 70, "N 2p": 22, "Ga 4p": 2, "Cl 3p": 1, "the rest": 4}, "shares_of_the_highest_filled_state_percent": {"Cl 3p": 72, "C 2p": 15, "H 1s": 8, "N 2p": 2, "Ga 4p": 1, "Ga 4s": 1, "the rest": 1}, "shares_of_the_lowest_empty_state_percent": {"C 2p": 70, "N 2p": 21, "Ga 4p": 3, "Cl 3p": 1, "Ga 4s": 1, "the rest": 5}}, "ground_state": {"method": "r²SCAN+rVV10", "program": "our DFT code", "energy_above_hull_meV_per_atom": 180, "magnetic_order": "none"}, "notes_on_the_results": {"notes": ["The remaining notes are on the crystal's structure and ground state.", "Its volume ends 5% smaller than in the measured structure from which it began. The calculation leaves out thermal and zero-point expansion."]}, "run_times": {"this_property": ["Our DFT code, r²SCAN+rVV10 single point with density of states (60 atoms, 48 k-points, 320-point k-mesh for the density of states): 5.3 min on 16 vCPUs (Intel Xeon)."]}}